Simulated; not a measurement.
{"material": "amorphous SiO₂/largely crystalline HfO₂ with an oxide layer of In, at 10.9×10¹⁴ cations/cm²", "family": "thinner and thicker dipole layers between amorphous silica and largely crystalline hafnia", "design": {"dopant": "In", "codopant": null, "share": 50, "cations": 12}, "added_cations_1e14_per_cm2": {"In": 10.88}, "method": "Learned potentials made this structure. NEP89 quenched the two films, and PET-MAD relaxed them, and then, with every mass set to 25 u, melted the middle of the stack at 5000 K, held it at 3200 K for 4.5 ps, cooled it to 1400 K in 9 ps and then to 100 K, and relaxed it. r²SCAN in our DFT code at 500 eV (PAW, Γ point, dipole correction) then relaxed it for up to 12 steps, towards 0.12 eV/Å. Atoms tagged 0 stayed where the potentials put them, and those tagged 2 moved as one body. The undoped stacks' and crystalline oxides' values were calculated beforehand in our DFT code, with the same PAW files. A threshold shift is the vacuum step of a blank, which is the same stack with a layer of HfO₂, less this stack's. The blank's layer has as many cations as this one. What HSE06 adds to the blank is taken from a blank with eight. No cell was tested for whether bonds still join the silica to the hafnia.", "check_against_measurements": {"summary": "At these doses this method failed its check, on La, Al and Y. With 4 cations their shifts from the blank were 0.165 V off (root mean square), where predicting no shift gives 0.166, and with 12 they were 0.37 V off, against 0.29. From the stack with no layer, which wasn't the check's zero, they were 0.05 and 0.20 V off. At both doses the three came out in the measured order, and differences between them were 0.04 and 0.31 V off, against 0.26 and 0.47 for predicting none. The measured values were interpolated or scaled from other doses. The other elements, and the gap, thickness and energy, are unchecked.", "properties": {}}, "limits": "There is no silicon channel, gate metal or fixed charge, and the layer was put at the interface by hand. The potentials have no explicit long-range electrostatics. PET-MAD's energies favour large dipoles more than r²SCAN's do, so it probably exaggerates differences between layers. The slab's free faces can set its gap. The melt's height is fixed by an assumed volume for each oxide, which the added thickness mostly repeats.", "zero_of_the_shifts": "The blank only adds HfO₂ to HfO₂, which should shift nothing, yet its vacuum step lies 0.41 ± 0.05 V from that of the stack with no layer, for an unknown cause. So the zero of these shifts is unsure by about that much, and those from the blank were mostly more negative than the measured ones. This layer's mean shift is negative from the blank and positive from the stack with no layer, so the calculation doesn't show which way it moves a threshold.", "cells": 126, "threshold_shift_V": {"mean": -0.212, "standard_error": 0.07}, "added_thickness_angstrom": {"mean": 3.571, "standard_error": 0.022}, "slab_gap_r2SCAN_plus_HSE06_opening_eV": {"mean": 3.546, "standard_error": 0.037}, "energy_per_cation_from_crystalline_oxide_eV": {"mean": 0.315, "standard_error": 0.02}, "single_cells_shifts_V": [-0.72, 0.81, 0.88, 1.95, -0.45, -0.5, -1.37, -1.02, -0.61, 0.41, 0.07, -0.04, -0.18, 0.79, 1.12, 0.26, -1.26, -1.24, -0.18, -1.26, -0.92, 0.69, 0.24, -0.11, 0.63, -1.01, 0.01, -0.82, -0.1, 0.32, -0.46, -0.59, -0.02, -0.3, -0.96, -0.17, -0.93, -0.23, -0.62, -0.72, -0.52, 0.67, -0.08, 1.36, -2.08, -0.77, -0.48, -1.54, 0.38, -0.17, 0.86, -0.96, -0.29, 1.48, -0.69, 1.32, 0.58, -0.63, 0.26, 0.93, -0.09, -0.03, -0.27, -0.54, -0.97, -0.67, -0.63, -0.02, 0.27, -0.57, 1.19, -0.77, -1.04, -1.16, -0.03, -0.29, -1.07, 0.6, 1.1, -1.25, 1.02, 0.12, -1.15, 0.21, 0.59, -0.12, 0.47, 0.75, 0.04, -1.01, -0.94, -1.22, -0.85, -1.28, -0.97, -0.24, -2.31, 1.14, -0.36, 0.25, -0.92, -1.05, -0.3, -0.23, -0.14, 0.63, -0.55, 0.85, 0.34, -0.6, -0.36, 0.18, -0.81, -0.02, -0.25, -0.79, -0.48, -0.21, 0.99, 0.56, -0.09, 0.9, 0.28, -1.01, -1.68, -0.83], "report": "Means over 126 cells, each ± its standard error. Learned potentials melted, quenched and relaxed them, and r²SCAN relaxed their middles further.\nLeft out: 1 because the gap was under 0.2 eV; 1 because an atom of the melt reached an outer face.\nThreshold shift from the blank: −0.21 ± 0.07 V. Single cells scatter by 0.78 V, with quartiles of −0.81, −0.23 and +0.28 V.\nThat is a dipole of −0.05 ± 0.02 D for each added cation, counted positive where the hafnia's side is positive.\nFrom the stack with no layer, the shift would be +0.20 ± 0.06 V. At this dose that zero came nearer the measurements, on the three elements that were compared. The two zeros give opposite signs here.\nFormal ionic charges on the same atoms, with no electronic screening, would give −1.36 ± 0.31 V from the blank.\nIn 4 of the cells, HSE06 at fixed atoms moves the shift by +0.01 ± 0.01 V. That isn't included.\nNo measured shift was compared for In.\nIn: effective coordination number 4.8, with In–O bonds of 2.13 Å. Of its oxygens, 40% also bind Si and 55% Hf. Its depths have a standard deviation of 2.3 Å.\nAgainst the stack with no layer, Si–O–Si bridges change by −3.4 ± 0.2 a cell, and oxygens on just one Si by +6.8 ± 0.5. Against the blank, whose HfO₂ itself opens about two bridges, they change by −1.0 ± 0.2 and +2.0 ± 0.5.\nThickness added to the stack with no layer: +3.57 ± 0.02 Å. The melt was held 3.74 Å taller, by an assumed 34.4 Å³ for each added cation with its oxygen, so this thickness mostly repeats an input.\nGap of the whole slab: 3.55 ± 0.04 eV, against 5.10 in the blank. It is r²SCAN's mean of 2.48 eV, plus the 1.06 eV that HSE06 adds in 4 of the cells.\nIn r²SCAN the highest filled state lies 95% on O, with 22% in the two unmelted outer layers. In r²SCAN the lowest empty state lies 56% on O, 38% on In, with 1% in the two unmelted outer layers. A state's shares are as our DFT code divides it among the atoms, and another division would give other shares.\nEnergy to take in a cation from In₂O₃ (space group 206, relaxed in r²SCAN in VASP): +0.31 ± 0.02 eV. It includes what the fast quench leaves in the glass.\nThe blank's layer has as many cations as this one. What HSE06 adds to the blank is taken from a blank with eight. No cell was tested for whether bonds still join the silica to the hafnia.\nr²SCAN's root mean square force on the melted atoms was 0.16 eV/Å before it relaxed them. The largest force left in a cell has a median of 0.10 eV/Å, and is at most 3.69.", "run_times": ["melt and quench of 2 cells with the learned potential PET-MAD, 64 runs (174 atoms): 3,226 to 5,689 s each on 4 vCPUs (AMD EPYC, Intel Xeon).", "r²SCAN relaxation in our DFT code, 127 runs (174 atoms): 132 to 1,174 s each on 16 vCPUs (AMD EPYC, Intel Xeon).", "HSE06 single point in our DFT code, 4 runs (174 atoms): 539 to 1,012 s each on 16 vCPUs (AMD EPYC, Intel Xeon)."]}